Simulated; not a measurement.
{"formula": "CsTlMo2O8", "space_group": "P-3m1", "property": "band gap", "method": {"name": "HSE06, without phonons or spin–orbit coupling, but for the values that name the coupling", "program": "dft"}, "notes": ["The change that spin–orbit coupling makes to the gap is from HSE06 made self-consistent with it."], "caution": "The crystal's structure or ground state is in some doubt; see the notes after the results.", "structure": {"cell": {"a": 5.96, "c": 8.17}, "sites": [["Cs", "1a", 0, 0, 0], ["Tl", "1b", 0, 0, 0.5], ["Mo", "2d", "1/3", "2/3", 0.2669], ["O", "2d", "1/3", "2/3", 0.0564], ["O", "6i", 0.1693, 0.8307, 0.3335]], "relaxed_in": "r²SCAN", "starting_structure": "a calculated one from the Open Quantum Materials Database"}, "values": {"band_gap_eV": 4.74, "gap_type": "direct", "valence_top_at": "M", "conduction_bottom_at": "M", "least_direct_gap_eV": 4.74, "band_gap_with_spin_orbit_eV": 4.75, "least_direct_gap_with_spin_orbit_eV": 4.75}, "ground_state": {"method": "r²SCAN", "program": "dft", "energy_above_hull_meV_per_atom": 10, "band_gap_eV": 3.68, "band_gap_with_spin_orbit_eV": 3.69, "magnetic_order": "none"}, "notes_on_the_results": {"notes": ["The remaining notes are on the crystal's structure and ground state.", "The crystal lies 10 meV per atom above another structure of this formula, one built by analogy with a form of CsYMo₂O₈, in space group Pccm."], "on_the_method": {"known_error": "In our tests on 35 oxides of early transition metals to which it gave over 4 eV, HSE06's gap was always wider than the measured one, mostly an edge of absorption, by 1.0 eV on average."}}, "run_times": {"this_property": ["HSE06 single point with band energies, 2 runs (12 atoms): 7 s (18 k-points, bands at 1 k-point) and 17 s (36 k-points, bands at 5 k-points) on 16 vCPUs.", "HSE06+SOC single point with band energies (12 atoms, 18 k-points, bands at 1 k-point): 97 s on 16 vCPUs (AMD EPYC).", "Together these used 32 vCPU-minutes."]}}